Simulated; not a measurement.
{"formula": "BaSrInNbO6", "space_group": "F-43m", "property": "large polarons", "method": {"name": "r²SCAN, by Fröhlich's model and Feynman's solution of it, from the band masses, the Born charges and the vibrations at Γ", "program": "dft", "known_error": "In our tests on six simple semiconductors and halides, the electrons' coupling lay within 20% of the value that follows from measurements in five (listed by Devreese, arXiv:cond-mat/0004497) and was half of it in CuCl (whose measured phonon we took from memory), and holes, edges of d or f bands and compounds of Pb, Bi or Po weren't tested."}, "notes": ["Spin–orbit coupling is left out. Where an edge is made of the levels of In, other than s levels, it can change that carrier's mass severalfold, and the other values change with the mass.", "Masses are in electron masses, at the polar phonons' energy from each band edge, and α is the Fröhlich coupling. The model leaves out short-range forces, which can trap a carrier whatever its α.", "The remaining notes are on the crystal's structure and ground state.", "In a wide-gap oxide of Ti, V, Nb, Ta, Mo or W, the gap in r²SCAN is typically 0 to 15% below the measured edge of absorption, by our tests."], "caution": "Some of these results are doubtful; see the notes after them.", "structure": {"cell": {"a": 8.243}, "sites": [["Ba", "4a", 0, 0, 0], ["Sr", "4b", 0.5, 0.5, 0.5], ["In", "4c", 0.25, 0.25, 0.25], ["Nb", "4d", 0.75, 0.75, 0.75], ["O", "24g", 0.5096, 0.25, 0.25]], "relaxed_in": "r²SCAN", "starting_structure": "a calculated one from the Materials Project"}, "values": {"electron_frohlich_coupling": null, "electron_polaron_binding_meV": null, "electron_polaron_mass_m_e": null, "hole_frohlich_coupling": null, "hole_polaron_binding_meV": null, "hole_polaron_mass_m_e": null, "mean_longitudinal_polar_phonon_meV": null}, "ground_state": {"method": "r²SCAN", "program": "dft", "energy_above_hull_meV_per_atom": 23, "magnetic_order": "none"}, "notes_on_the_results": {"notes": ["A vibration at Γ is imaginary, at 123i cm⁻¹, so the crystal would distort. That vibration's kinetic energy is 100% O.", "ε∞ is 4.39. What follows is for the undistorted crystal, and leaves out any vibration that stays imaginary with the long wave's own field. By the others, 1/ε∞ − 1/ε₀, as a mean over directions, is 0.213. The longitudinal polar modes that screen most lie between 17 and 93 meV. One mean stands for them only roughly. Of all this, only ε∞ counts as a value.", "Electrons, at X: the conductivity mass is 2.5, and α uses ⟨√m⟩² = 3.0. Summed over the polar modes, α is 6.03, and with a mean phonon of 56 meV the length √(ħ/2mω) is 4.8 Å. The polaron is bound by 375 meV, and its mass is 43. With the band's anisotropy, the coupling is taken to add to the polaron's mass as α = 7.21 would in a round band. By direction and band, the masses run from about 1.7 to 11 or more, so one mass stands for them only roughly. The polaron's binding and mass are unsure, since so strongly coupled a carrier may well trap itself and hop, which a large polaron's model doesn't describe. None of these numbers for the electrons counts as a value, since the crystal would distort.", "Holes, at Γ: the conductivity mass is 1.9, and α uses ⟨√m⟩² = 1.9, over 3 bands. Summed over the polar modes, α is 4.88, and with a mean phonon of 56 meV the length √(ħ/2mω) is 6.0 Å. The polaron is bound by 291 meV, and its mass is 8.2. The bands' mixing, which is left out, would make the polaron heavier. By direction and band, the masses run from about 0.95 to 14 or more, so one mass stands for them only roughly. So heavy a carrier, with so short a length, may really be a small polaron, which this model doesn't describe. None of these numbers for the holes counts as a value, since the crystal would distort."]}, "run_times": {"this_property": ["r²SCAN DFPT Γ-point phonons, permittivity and Born charges with their ground state (10 atoms, 4×4×4 k-mesh, further k-points of its own for the field's response): 29 s on 4 vCPUs (AMD EPYC).", "r²SCAN single point with band energies, 3 runs (10 atoms, 4×4×4 k-mesh): from 5 s (bands at 3 k-points) to 11 s (bands at 49 k-points) on 4 vCPUs (AMD EPYC), summing to 27 s.", "Together these used 3.7 vCPU-minutes."]}}